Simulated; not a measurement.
{"formula": "KLaI4", "space_group": "P2/m", "property": "orbital make-up of the electronic states", "method": {"name": "r²SCAN+rVV10, with Löwdin's projections of the states", "program": "our DFT code", "known_error": "In our tests on 61 crystals, our DFT code and VASP agreed within 0.05 eV on a centre and 1 point on a share nine times in ten, but another choice of orbitals often changes a share by 10 to 60% of itself, and typically moves a centre by 0.1 eV, or by 0.3 for an early metal's d and 0.7 for a metal's p."}, "notes": ["Our DFT code projects the states on free atoms' orbitals, made orthogonal by Löwdin's method, and our own script averages over energy, so counts and shares are approximate.", "A shell's centre is the mean energy of the middle 80% of its filled states, over all its element's atoms, and its marks are the means around their 10% and 90% points. Its count includes its share of the bonds, so a formally empty shell has one too.", "Energies are from the valence-band top, and states are counted down to −12 eV, or −17 for K 3p, La 5d and I 5p. A shell may have gaps between its marks, so its centre is a mean and needn't be a level. Weight in a distant band can pull a mark far out, and the centre too.", "The shares of the highest filled and the lowest empty state are means over any states that are degenerate with them. Those within 0.3 eV can differ, since a flatter band nearby can outweigh that state.", "The rest of the states lies in shells that aren't named, such as most elements' outer s, or in no orbital, as between the atoms. Most metals' empty p shells aren't projected on, so their neighbours' counts and shares take in part of that weight.", "The d shell of La is wide enough to take in part of the neighbours' states, so its weight in the filled states can be too high.", "The f shell of La is empty in the free atom, so its count is mixed in from other states, and its weight in the filled states depends much on the projection.", "r²SCAN puts the empty f levels of La too low, so their share of the lowest empty states can be too high.", "These states are calculated without spin–orbit coupling, which would split I 5p.", "The remaining notes are on the crystal's structure and ground state.", "The gap of a halide in r²SCAN+rVV10 is typically 25 to 35% too narrow, by our tests.", "With spin–orbit coupling a gap in r²SCAN+rVV10 is usually too narrow, so it needn't be nearer the real one than the gap without."], "values": {"filled_shells": {"K 3p": {"electrons_per_atom": 6.0, "centre_eV": -12.54, "lower_mark_eV": -12.6, "upper_mark_eV": -12.4}, "La 5d": {"electrons_per_atom": 1.7, "centre_eV": null, "lower_mark_eV": null, "upper_mark_eV": -0.9}, "La 4f": {"electrons_per_atom": 0.2, "centre_eV": -0.84, "lower_mark_eV": -2.5, "upper_mark_eV": -0.3}, "I 5p": {"electrons_per_atom": 5.4, "centre_eV": -1.19, "lower_mark_eV": -2.1, "upper_mark_eV": -0.4}}, "shares_within_0.3_eV_of_the_valence_band_top_percent": {"I 5p": 96, "La 4f": 1, "La 5d": 1, "the rest": 1}, "shares_within_0.3_eV_of_the_conduction_band_bottom_percent": {"La 4f": 69, "La 5d": 26, "I 5p": 2, "the rest": 3}, "shares_of_the_highest_filled_state_percent": {"I 5p": 96, "La 4f": 3, "the rest": 1}, "shares_of_the_lowest_empty_state_percent": {"La 5d": 84, "I 5p": 6, "the rest": 9}}, "structure": {"cell": {"a": 7.386, "b": 4.763, "c": 8.603, "beta": 110.81}, "sites": [["K", "1a", 0, 0, 0], ["La", "1f", 0, 0.5, 0.5], ["I", "2m", 0.2608, 0, 0.7235], ["I", "2n", 0.2533, 0.5, 0.2782]], "relaxed_in": "r²SCAN+rVV10", "starting_structure": "a calculated one from the Alexandria database"}, "ground_state": {"method": "r²SCAN+rVV10", "program": "our DFT code", "energy_above_hull_meV_per_atom": 85, "magnetic_order": "none"}, "notes_on_the_results": {"notes": ["Part of La 5d lies far down, among the s bands, which pull its lower mark down to −9.7 eV, and can pull its centre too, which comes out at −2.33 eV, so neither is given as a value.", "The highest energy at which K 3p holds most of the states is −12.47 eV, and the next band begins 0.65 eV above that."]}, "run_times": {"this_property": ["Our DFT code, r²SCAN+rVV10 single point with density of states (6 atoms, 72 k-points, 672-point k-mesh for the density of states): 16 s on 16 vCPUs (AMD EPYC)."]}}